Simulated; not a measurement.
{"formula": "AgGaO2", "space_group": "R-3m", "property": "the elastic constants, and the bulk, shear and Young's moduli", "method": {"name": "small strains, starting from the crystal as relaxed in r²SCAN+D4", "program": "our DFT code", "run_in": "r²SCAN+D4", "as_run": ["Our DFT code strained the relaxed crystal, in r²SCAN+D4."], "in_general": "The cell is strained slightly along each independent direction, its atoms are relaxed, and the elastic constants are read from the stresses, in the ground state's own method and magnetic order. The moduli are Hill's means for a dense polycrystal at 0 K. They say how a perfect crystal gives at first, and nothing of when it yields or breaks. Our DFT code, VASP or ABINIT gives the forces and stresses, and our own scripts fit the constants to them. Outside our DFT code they also relax the atoms, and they correct VASP's stress for its cutoff."}, "notes": ["Our DFT code strained the relaxed crystal, in r²SCAN+D4."], "caution": "Some of these results are doubtful; see the notes after them.", "structure": {"cell": {"a": 2.972, "c": 18.586}, "sites": [["Ag", "3a", 0, 0, 0], ["Ga", "3b", 0, 0, 0.5], ["O", "6c", 0, 0, 0.1127]], "relaxed_in": "r²SCAN+D4", "starting_structure": "a calculated one from the Open Quantum Materials Database"}, "values": {"bulk_modulus_in_GPa": 165, "shear_modulus_in_GPa": 49, "Young's_modulus_in_GPa": 133}, "notes_on_the_results": {"notes": ["Elastic constants in GPa (atoms relaxed under strains of about 1%, x along a and y in the plane of a and b): C₁₁ = 267, C₁₂ = 96.4, C₁₃ = 81.8, C₃₃ = 462, C₄₄ = 12.5, C₁₄ = 2.4.", "A polycrystal, by Hill's mean: bulk modulus 165 GPa, shear modulus 48.6 GPa, Young's modulus 133 GPa, Poisson's ratio 0.37. The crystal is so anisotropic that the mean is only a rough guide, since Reuss's and Voigt's bounds put the shear modulus between 26.2 and 71.1 GPa.", "A scan of these strained cells with the program dftd4 found no sharp step in D4."]}, "run_times": {"this_calculation": ["Our DFT code, r²SCAN+D4 relaxation in a fixed cell for the elastic constants, 5 runs (4 atoms, 400 k-points): from 6 s (1 step) to 13 s (3 steps) on 4 vCPUs (Intel Xeon), summing to 56 s.", "dftd4, D4 dispersion coefficients under strain (4 atoms): 1 s on 4 vCPUs (Intel Xeon).", "Together these used 3.8 vCPU-minutes."]}}